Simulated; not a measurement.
{"formula": "AlMoO4", "space_group": "Cmmm", "property": "electric field gradients and quadrupole couplings", "method": {"name": "r²SCAN+U (U = 2.7 eV on Mo)", "program": "dft", "known_error": "In our tests on 74 crystals, none a known magnet or with a U, 83 quadrupole couplings lay typically 10% from the measured ones, but small ones can be far off, and in four salts with nearly degenerate d orbitals Fe's Mössbauer splittings were mostly 1.6 to 3 times too large."}, "notes": ["The gradients are for atoms at rest. Vzz is the tensor's principal value of largest size. A coupling is the size of eQVzz/h, for the isotope's tabulated quadrupole moment Q (Stone, IAEA, INDC(NDS)-0833, 2021). A site's number counts its element's sites in the structure's order.", "The gradients are those of the magnetic state, whose order, uneven filling of the orbitals or slight distortion can give a site a gradient or an asymmetry that the structure's symmetry forbids. Where it makes a site's atoms differ, the largest is given. An NQR line leaves out the hyperfine field of that order, which would split it.", "The remaining notes are on the crystal's structure and ground state.", "The gap in r²SCAN+U may be too narrow, but a U on Mo or W can also open a gap in a crystal that is really a metal.", "r²SCAN+U can choose the wrong magnetic order, or give one to a crystal that really has none.", "A U can give moments to a compound with one d electron that really has none, as it does the metal SrVO₃, and VO₂, whose ions really pair."], "caution": "Some of these results are doubtful; see the notes after them.", "values": {"sites": {"Al": {"Vzz_1e21_V_per_m2": -1.21, "asymmetry": 0.96, "Vzz_axis": "along b (towards a neighbouring O)", "isotope": "27Al", "quadrupole_coupling_size_MHz": 4.29, "highest_NQR_line_MHz": 1.14}, "Mo": {"Vzz_1e21_V_per_m2": -2.18, "asymmetry": 0.03, "isotope": "95Mo", "quadrupole_coupling_size_MHz": 1.16, "highest_NQR_line_MHz": 0.348}, "O1": {"Vzz_1e21_V_per_m2": -3.12, "asymmetry": 0.37, "isotope": "17O", "quadrupole_coupling_size_MHz": 1.93, "highest_NQR_line_MHz": 0.565}, "O2": {"Vzz_1e21_V_per_m2": -2.88, "asymmetry": 0.58, "isotope": "17O", "quadrupole_coupling_size_MHz": 1.78, "highest_NQR_line_MHz": 0.506}}}, "structure": {"cell": {"a": 6.29, "b": 6.439, "c": 2.964}, "sites": [["Al", "2a", 0, 0, 0], ["Mo", "2c", 0.5, 0, 0.5], ["O", "4h", 0.1978, 0, 0.5], ["O", "4i", 0, 0.2914, 0]], "relaxed_in": "r²SCAN+U (U = 2.7 eV on Mo)", "starting_structure": "a calculated one from the Alexandria database"}, "ground_state": {"method": "r²SCAN+U", "program": "dft", "energy_above_hull_meV_per_atom": 23, "magnetic_order": "antiferromagnetic"}, "notes_on_the_results": {"notes": ["By Löwdin's projections, Al's p orbital along the axis of Vzz holds 0.44 electrons, and the two across it 0.41 each on average. These counts move charge from anions to cations, so they compare only between sites with like neighbours, and to about 0.03 electron. In our tests an imbalance of under 0.2 electron followed the gradient poorly.", "Where the asymmetry is near 1, Vzz's sign and axis say little.", "The remaining notes are on the crystal's structure and ground state.", "The electrons with a U may settle in several states, and this is the lowest that a search found in this cell.", "A U works against bonds between atoms of Mo or W, and favours moments in their place: in our tests with r²SCAN, it removed the pairs of MoO₂'s measured structure, and took the real La₂Mo₂O₇ from 9 to 67 meV per atom above the hull. Here such atoms have moments and lie near enough to bond, so those moments, the structure and any gap may be false, and the crystal may seem more stable than it is."]}, "run_times": {"this_property": ["r²SCAN+U single point with electric field gradients (12 atoms, 320 k-points, spin-polarised): 27 s on 4 vCPUs (AMD EPYC).", "r²SCAN+U single point (12 atoms, 320 k-points, spin-polarised): 35 s on 4 vCPUs (AMD EPYC).", "Together these used 4.1 vCPU-minutes."]}}